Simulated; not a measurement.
{"formula": "CsPuO2(CO3)", "space_group": "P6_3/mmc", "property": "magnetic ground state among collinear orders", "method": {"name": "r²SCAN", "program": "dft", "known_error": "On compounds of Ce, Yb and the actinides in our tests, it told rightly whether a magnet has a net moment or is an antiferromagnet in 29 of 41, and gave moments to 30 of 43 that have no magnetic order."}, "notes": ["The moments are spins alone, and a site's is that within a sphere whose radius is about 0.4 of its atom's shortest bond.", "A label such as O1 counts that element's sites, in the structure's order.", "The values with spin–orbit coupling rest on a further run, with no atom moved and the spins started along c. All the others leave it out. A small change in an actinide's spin doesn't show that the coupling matters little.", "A partly filled 5f shell has several states in r²SCAN, and a calculation can end in one that is up to 0.1 eV per atom above the lowest, with another gap and another ranking of the magnetic orders.", "The moments on plutonium are the spins alone, without the orbital moment, which opposes the spin and is usually as large or larger. The real moments on plutonium, and their order, may be quite different, or they may vanish.", "r²SCAN puts the filled 5f levels of plutonium too high and the empty ones too low, so the real gap may be much wider than r²SCAN's, as it was by 1.5 to 2 eV in our tests of three dioxides.", "With spin–orbit coupling a gap in r²SCAN is usually too narrow, so it needn't be nearer the real one than the gap without.", "The nearest spins form triangles, whose three spins can't all be opposed. So a non-collinear order, which this search leaves out, may be lower."], "caution": "Some of these results are doubtful; see the notes after them.", "values": {"magnetic_order": "antiferromagnetic", "kind_of_order_is_decided_in_this_method": true, "net_moment_μB_per_formula_unit": 0.0, "site_moments_μB": {"Pu": [2.44, -2.44], "O1": [0.13, -0.13]}, "with_spin_orbit": {"sizes_of_spin_moments_μB": {"Pu": 2.34}}, "without_it_on_the_same_k_points": {"sizes_of_spin_moments_μB": {"Pu": 2.44}}, "list_of_orders": [{"order": "the ground state's order (spins opposed in 2/3 of the Pu–Pu pairs at 5.12 Å and 1/3 at 6.68 Å)", "energy_meV_per_magnetic_atom": -0.8}, {"order": "spins opposed in 2/3 of the Pu–Pu pairs at 5.12 Å and 2/3 at 6.68 Å", "energy_meV_per_magnetic_atom": -0.8}, {"order": "spins opposed in 2/3 of the Pu–Pu pairs at 5.12 Å and half at 6.68 Å", "energy_meV_per_magnetic_atom": -0.8}, {"order": "spins opposed in none of the Pu–Pu pairs at 5.12 Å and all at 6.68 Å", "energy_meV_per_magnetic_atom": -0.1}, {"order": "parallel spins", "energy_meV_per_magnetic_atom": 0}]}, "structure": {"cell": {"a": 5.115, "c": 11.994}, "sites": [["Cs", "2a", 0, 0, 0], ["Pu", "2c", "1/3", "2/3", 0.25], ["C", "2d", "1/3", "2/3", 0.75], ["O", "4f", "1/3", "2/3", 0.0997], ["O", "6h", 0.8116, 0.6232, 0.25]], "relaxed_in": "r²SCAN", "starting_structure": "a calculated one, made by putting other elements into a structure from the Materials Project or the Crystallography Open Database and relaxing it with the learned potential PET-OMat"}, "ground_state": {"method": "r²SCAN", "program": "dft", "energy_above_hull_meV_per_atom": 0}, "notes_on_the_results": {"notes": ["By their coarse meshes of k-points, the list's energies can be several meV off.", "The lowest orders that were compared lie within 1 meV per magnetic atom of each other, so in this method the crystal would order only below about 10 K, if at all, unless other pairs of spins couple more strongly.", "Spins are opposed in 2/3 of the Pu–Pu pairs at 5.12 Å and in 1/3 at 6.68 Å. The spins form (100) layers 1.5 to 3.0 Å apart, two up and two down.", "This is the lowest state found from seven collinear starts. The list's distances and energies, per Pu, are from rougher runs with fewer k-points, on the structure relaxed from parallel spins. With the full k-points, and relaxed only where that promised a gain, this state lies 0.8 meV per Pu below parallel spins. Relaxing this order promised next to no gain, so its structure is the one to which the parallel start relaxed. The list leaves out further states, from −0.1 up."]}}